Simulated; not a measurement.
{"formula": "RhGeSe", "space_group": "P2_1", "property": "refractive index and optical absorption", "method": {"name": "r²SCAN by independent particles, moved to HSE06's gap, without excitons, local fields, phonons or spin–orbit coupling", "program": "dft", "known_error": "In our tests on 54 crystals with direct gaps over 1.2 eV, it missed the refractive index measured below the gap by 3% on average, while Abbe numbers were about a quarter too high, and absorption near the edge was often only half the measured."}, "notes": ["The onsets share the error of HSE06's gap. In our tests on 13 compounds of Ru, Rh or Os without moments, to which it gave under 2.3 eV, HSE06's gap was always wider than the measured one, by 0.35 eV on average.", "Coordinates of k are in the reciprocal axes of the conventional cell."], "caution": "The crystal's structure or ground state is in some doubt; see the notes after the results.", "values": {"refractive_index_at_long_wavelengths": 4.59, "electronic_permittivity": 21.1, "refractive_index_at_589_nm": 4.83, "refractive_index_at_589_nm_by_polarisation": {"at 29° from c": 4.48, "along b": 4.73, "at 54° from a": 5.26}, "birefringence_at_long_wavelengths": 0.211, "birefringence_at_589_nm": 0.78, "abbe_number": null, "onset_of_direct_absorption_at_1_per_μm_eV": 1.0, "onset_above_band_gap_eV": 0.32, "onset_of_direct_absorption_at_10_per_μm_eV": 1.12, "direct_absorption_at_589_nm_per_μm": 34, "efficiency_of_an_ideal_solar_cell_0.5_μm_thick_by_direct_absorption_percent": 17.8}, "structure": {"cell": {"a": 6.163, "b": 6.131, "c": 6.252, "beta": 114.68}, "sites": [["Ge", "2a", 0.15, 0, 0.1243], ["Ge", "2a", 0.345, 0.4949, 0.4286], ["Rh", "2a", 0.2694, 0.1385, 0.5417], ["Rh", "2a", 0.2787, 0.6394, 0.0426], ["Se", "2a", 0.155, 0.7544, 0.6221], ["Se", "2a", 0.3355, 0.2583, 0.936]], "relaxed_in": "r²SCAN", "starting_structure": "a guess, made by putting other elements into a known structure and scaling its cell"}, "ground_state": {"method": "r²SCAN", "program": "dft", "energy_above_hull_meV_per_atom": 60, "magnetic_order": "none"}, "notes_on_the_results": {"notes": ["Every transition is moved up by 0.35 eV, which makes the least direct gap 0.97 eV, as in HSE06. The band gap in HSE06 is 0.68 eV, and without phonons nothing is absorbed between the two.", "The transition across r²SCAN's least direct gap, at a point near k = (0.49, 0.35, 0.01), is weak: its Kane energy 2|p|²/m is 0.01 eV, as a mean over polarisations. The first transition at that point whose mean Kane energy is 1 eV or more lies 1.60 eV higher.", "The polarisations' onsets lie close together: their spread, from where one reaches 1 per μm to where all do, is 0.04 eV.", "Up to 8 eV, the mean ε₂, smoothed by 0.1 eV, has peaks of 21 at 2.4 eV and 22 at 3.1 eV.", "Light of 589 nm lies above the direct gap, so the index there is the real part of a complex one, which we haven't tested and which can change fast with the wavelength. The mean index doesn't rise from 656 nm to 486, where it is 4.93 and 4.16, so it has no Abbe number.", "Sunlight (AM1.5G) offers 61.1 mA/cm² above the band gap of 0.68 eV, of which a film 500 nm thick on a mirror, with no reflection at its front, absorbs 48.4 by direct transitions. With only the radiative loss of a perfect absorber with that gap, a film's efficiency would be 17.8%.", "The remaining notes are on the crystal's structure and ground state.", "The crystal lies 60 meV per atom above another structure of this formula, one built by analogy in space group Pbca.", "In r²SCAN, a gap as narrow as this crystal's is often half the real one, or less."]}, "run_times": {"this_property": ["HSE06 single point with band energies (12 atoms, 72 k-points, bands at 9 k-points): 74 s on 16 vCPUs (AMD EPYC).", "HSE06 single point (12 atoms, 72 k-points): 2.5 min on 16 vCPUs (AMD EPYC).", "r²SCAN single point with independent-particle optics, 2 runs (12 atoms, 144 k-points): 90 s (1 k-point for the optics, 37 empty bands) and 18 min (63 empty bands, k·p interpolation between the k-points) on 4 vCPUs (AMD EPYC).", "Together these used 2.3 vCPU-hours."]}}